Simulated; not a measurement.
{"formula": "CaLa2CoO6", "space_group": "P-1", "property": "refractive index and optical absorption", "method": {"name": "r²SCAN+U by independent particles, moved to HSE06's gap, without excitons, local fields, phonons or spin–orbit coupling", "program": "dft", "known_error": "We have no test on magnets, and in our tests on 54 other crystals with direct gaps over 1.2 eV, it missed the refractive index measured below the gap by 3% on average."}, "notes": ["In a magnet one shift for all transitions is crude, and those within an ion's own shell, which colour many such crystals, are missing. r²SCAN+U misplaces the f levels of La, so the transitions from or to them are unreliable.", "The onsets share the error of HSE06's gap. In our tests on 44 magnetic insulators of 3d metals, HSE06 missed the measured gap, mostly an edge of absorption, by 0.7 eV on average, and was usually too wide.", "Coordinates of k are in the reciprocal axes of the conventional cell.", "The remaining notes are on the crystal's structure and ground state.", "The crystal's structure is within 0.1 Å of space group R-3.", "In our tests on oxides, the gap in r²SCAN with a U missed measured ones by 0.5 eV on average, and was about as often too wide as too narrow.", "r²SCAN+U can choose the wrong magnetic order, or give one to a crystal that really has none."], "caution": "The crystal's structure or ground state is in some doubt; see the notes after the results.", "values": {"refractive_index_at_long_wavelengths": 2.26, "electronic_permittivity": 5.13, "refractive_index_at_589_nm": 2.38, "refractive_index_at_589_nm_by_polarisation": {"at 35° from b": 2.34, "at 55° from c": 2.4, "at 47° from c": 2.4}, "birefringence_at_long_wavelengths": 0.054, "birefringence_at_589_nm": 0.06, "abbe_number": 13, "onset_of_direct_absorption_at_1_per_μm_eV": 3.2, "onset_above_band_gap_eV": 0.09, "onset_of_direct_absorption_at_10_per_μm_eV": 3.55, "direct_absorption_at_589_nm_per_μm": 0, "efficiency_of_an_ideal_solar_cell_0.5_μm_thick_by_direct_absorption_percent": 2.8}, "structure": {"cell": {"a": 5.568, "b": 5.564, "c": 18.846, "alpha": 83.32, "beta": 83.32, "gamma": 62.24}, "sites": [["Ca", "2i", 0.1243, 0.1256, 0.625], ["Ca", "2i", 0.374, 0.3749, 0.8749], ["La", "2i", 0.0513, 0.0538, 0.8105], ["La", "2i", 0.198, 0.1966, 0.439], ["La", "2i", 0.3045, 0.3033, 0.0606], ["La", "2i", 0.4462, 0.4466, 0.6892], ["Co", "1a", 0, 0, 0], ["Co", "1h", 0.5, 0.5, 0.5], ["Co", "2i", 0.2512, 0.2497, 0.25], ["O", "2i", 0.0081, 0.8411, 0.6966], ["O", "2i", 0.0294, 0.3883, 0.1722], ["O", "2i", 0.0747, 0.5965, 0.2861], ["O", "2i", 0.1792, 0.6528, 0.9639], ["O", "2i", 0.2232, 0.8651, 0.0779], ["O", "2i", 0.2428, 0.411, 0.5542], ["O", "2i", 0.2575, 0.0908, 0.9466], ["O", "2i", 0.2778, 0.6348, 0.4223], ["O", "2i", 0.3242, 0.849, 0.536], ["O", "2i", 0.4277, 0.9026, 0.214], ["O", "2i", 0.4731, 0.1109, 0.3277], ["O", "2i", 0.4898, 0.6594, 0.8033]], "relaxed_in": "r²SCAN+U (U = 2.3 eV on Co)", "starting_structure": "a calculated one from the Materials Project"}, "ground_state": {"method": "r²SCAN+U", "program": "dft", "energy_above_hull_meV_per_atom": 43, "magnetic_order": "ferrimagnetic", "kind_of_order_is_decided_in_this_method": false}, "notes_on_the_results": {"notes": ["Every transition is moved up by 1.05 eV, which makes the least direct gap 3.10 eV, as in HSE06. That is also its band gap. The calculated cell is nearly 2 copies of a smaller one, whose bands it folds together, so the least direct gap here may be an indirect gap of that smaller cell.", "The transition across r²SCAN+U's least direct gap, at the zone-boundary point k = (0, 0.5, 0.5) in this cell's folded zone, is forbidden or nearly so: its Kane energy 2|p|²/m is under 0.01 eV. The first transition at that point whose mean Kane energy is 1 eV or more lies 0.85 eV higher.", "The polarisations' onsets lie close together: their spread, from where one reaches 1 per μm to where all do, is 0.03 eV.", "Up to 10 eV, the mean ε₂, smoothed by 0.1 eV, has peaks of 4.5 at 3.9 eV, 5.9 at 6.3 eV, 5.9 at 7.1 eV and 5.8 at 9.4 eV.", "Sunlight (AM1.5G) offers 1.3 mA/cm² above the band gap of 3.10 eV, of which a film 500 nm thick on a mirror, with no reflection at its front, absorbs 1.1. With only the radiative loss of a perfect absorber with that gap, a film's efficiency would be 2.8%.", "The remaining notes are on the crystal's structure and ground state.", "The magnetic order is undecided, since the lowest states are too close to rank with confidence. Its opposed Co moments are equal, as in an antiferromagnet, and it counts as ferrimagnetic only because no symmetry relates their sites."]}, "run_times": {"this_property": ["HSE06 single point with band energies (40 atoms, 16 k-points, bands at 6 k-points, spin-polarised): 3.4 min on 32 vCPUs (AMD EPYC).", "r²SCAN+U single point with independent-particle optics (40 atoms, 112 k-points, 419 bands, k·p interpolation between the k-points, spin-polarised): 8.4 min on 16 vCPUs (AMD EPYC).", "r²SCAN+U single point with independent-particle optics (40 atoms, 112 k-points, 1 k-point for the optics, 192 empty bands, spin-polarised): 12 min on 16 vCPUs (AMD EPYC).", "Together these used 7.2 vCPU-hours."]}}